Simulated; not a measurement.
{"formula": "TaS2", "space_group": "R3m", "property": "electric field gradients and quadrupole couplings", "method": {"name": "r²SCAN+rVV10", "program": "dft", "known_error": "In our tests on 74 crystals, none a known magnet or with a U, 83 quadrupole couplings lay typically 10% from the measured ones, but small ones can be far off, and in four salts with nearly degenerate d orbitals Fe's Mössbauer splittings were mostly 1.6 to 3 times too large."}, "notes": ["The gradients are for atoms at rest. Vzz is the tensor's principal value of largest size. A coupling is the size of eQVzz/h, for the isotope's tabulated quadrupole moment Q (Stone, IAEA, INDC(NDS)-0833, 2021). A site's number counts its element's sites in the structure's order.", "Spin–orbit coupling is left out, which can move the gradients at and beside Ta. In our tests it moved some heavy elements' by next to nothing, and Bi's in Bi₂Se₃ by over half.", "The gradients are those of the magnetic state, whose order, uneven filling of the orbitals or slight distortion can give a site a gradient or an asymmetry that the structure's symmetry forbids. Where it makes a site's atoms differ, the largest is given. An NQR line leaves out the hyperfine field of that order, which would split it."], "caution": "Some of these results are doubtful; see the notes after them.", "structure": {"cell": {"a": 3.344, "c": 36.008}, "sites": [["Ta", "3a", 0, 0, 0], ["Ta", "3a", 0, 0, 0.166], ["S", "3a", 0, 0, 0.2909], ["S", "3a", 0, 0, 0.4564], ["S", "3a", 0, 0, 0.5423], ["S", "3a", 0, 0, 0.7091]], "relaxed_in": "r²SCAN+rVV10", "starting_structure": "a calculated one from the Materials Project"}, "values": {"sites": {"Ta1": {"Vzz_1e21_V_per_m2": -16.5, "asymmetry": 0.0, "isotope": "181Ta", "quadrupole_coupling_size_MHz": 1263, "highest_NQR_line_MHz": 271}, "Ta2": {"Vzz_1e21_V_per_m2": -13.9, "asymmetry": 0.0, "isotope": "181Ta", "quadrupole_coupling_size_MHz": 1063, "highest_NQR_line_MHz": 228}, "S1": {"Vzz_1e21_V_per_m2": -0.99, "asymmetry": 0.0, "Vzz_axis": "along c", "isotope": "33S", "quadrupole_coupling_size_MHz": 1.67, "highest_NQR_line_MHz": 0.834}, "S2": {"Vzz_1e21_V_per_m2": -3.16, "asymmetry": 0.0, "Vzz_axis": "along c", "isotope": "33S", "quadrupole_coupling_size_MHz": 5.3, "highest_NQR_line_MHz": 2.65}, "S3": {"Vzz_1e21_V_per_m2": -3.3, "asymmetry": 0.0, "Vzz_axis": "along c", "isotope": "33S", "quadrupole_coupling_size_MHz": 5.53, "highest_NQR_line_MHz": 2.77}, "S4": {"Vzz_1e21_V_per_m2": -0.86, "asymmetry": 0.0, "Vzz_axis": "along c", "isotope": "33S", "quadrupole_coupling_size_MHz": 1.45, "highest_NQR_line_MHz": 0.725}}}, "ground_state": {"method": "r²SCAN+rVV10", "program": "dft", "energy_above_hull_meV_per_atom": 6, "magnetic_order": "ferromagnetic"}, "notes_on_the_results": {"notes": ["By Löwdin's projections, S1's p orbital along the axis of Vzz holds 1.52 electrons, and the two across it 1.45 each on average; S2's p orbital along the axis of Vzz holds 1.56 electrons, and the two across it 1.46 each on average; S3's p orbital along the axis of Vzz holds 1.57 electrons, and the two across it 1.46 each on average. These counts move charge from anions to cations, so they compare only between sites with like neighbours, and to about 0.03 electron. So small an imbalance says little about the gradient.", "At Ta1 and Ta2, a coarser mesh of k-points may change the gradient by up to a quarter, or by 0.04 × 10²¹ V/m² where it is small.", "The remaining notes are on the crystal's structure and ground state.", "The crystal lies 6 meV per atom above another structure of this formula, a measured one (COD 9007815) in space group P6_3/mmc.", "DFT often gives a metal weak moments that the real one lacks, so this one's may not be real."]}, "run_times": {"this_property": ["r²SCAN+rVV10 single point with electric field gradients, 2 runs (6 atoms, spin-polarised): 35 s (2,000 k-points) and 79 s (3,456 k-points) on 16 vCPUs.", "r²SCAN+rVV10 single point (6 atoms, 1,024 k-points, spin-polarised): 85 s on 16 vCPUs (AMD EPYC).", "Together these used 53 vCPU-minutes."]}}